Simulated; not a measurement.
{"formula": "Ba5RhAu2O", "space_group": "Cmc2_1", "property": "relaxed structure and formation energy", "method": {"name": "r²SCAN", "program": "dft", "known_error": "On alloys and other crystals with few anions or none in our tests, it missed measured formation enthalpies by 0.05 eV per atom and volumes by 1.5% on average. Its competing phases and elements may have used any of our builds. Put on one zero, their energies agreed within 0.13 meV per atom in nine of ten, but about one magnetic run in fifty ended in another state."}, "notes": ["The values with spin–orbit coupling rest on a further run, with no atom moved. All the others leave it out.", "The hull is built from a list of measured and predicted phases of these elements, in the same method. Most of those were relaxed by a learned potential and then loosely by DFT, which in a few left the potential's cell as it was.", "In our tests the cohesive energies of 22 transition metals missed by 0.4 eV per atom on average, and a compound carries its elements' errors in proportion.", "The states at the Fermi level are averaged over about 0.1 eV.", "A label such as Ba1 counts that element's sites, in the structure's order.", "The formation energy is relative to bcc Ba, fcc Rh, fcc Au and O₂ molecules.", "Our list of phases has no other structure of this formula, so none was compared."], "values": {"formation_energy_eV_per_atom": -1.004, "energy_above_hull_meV_per_atom": 36, "cohesive_energy_eV_per_atom": 3.82, "band_gap_eV": 0.0, "states_at_fermi_level_per_eV_per_atom": 0.55, "unenhanced_sommerfeld_coefficient_mJ_per_K2_per_mol_of_atoms": 1.3, "density_g_per_cm3": 6.49, "volume_Å3_per_atom": 34.1, "magnetic_order": "none", "formation_energy_with_spin_orbit_eV_per_atom": -0.996, "band_gap_with_spin_orbit_eV": 0.0, "states_at_fermi_level_with_spin_orbit_per_eV_per_atom": 0.55, "dimensions_of_bonding": 3, "is_polar": true, "nearest_neighbours_Å": {"Ba–O": 2.38, "Ba–Rh": 2.84, "Ba–Au": 3.39}, "neighbours": {"Ba1": "1 O at 2.38 Å and 4 Au (2 at 3.39 and 2 at 3.40 Å)", "Ba2": "1 Rh at 2.84 Å and 4 Au (2 at 3.39 and 2 at 3.46 Å)", "Ba3": "1 O at 2.58 Å, 2 Rh at 3.12 Å and 3 Au (2 at 3.82 and 1 at 3.85 Å)", "Ba4": "2 Rh at 3.03 Å (96° apart) and 3 Au (2 at 3.47 and 1 at 3.51 Å)", "Ba5": "2 O at 2.55 Å (125° apart), 1 Rh at 3.20 Å, 2 Au at 3.84 and 4.06 Å and 4 Ba (2 at 3.93 and 2 at 4.07 Å)", "Rh": "6 Ba at 2.84 to 3.20 Å [octahedron, uneven bonds, angles 77 to 99°]", "Au1 and Au2": "8 Ba at 3.39 to 4.06 Å", "O": "4 Ba (1 at 2.38, 2 at 2.55 and 1 at 2.58 Å)"}, "lowest_mixture_of_other_formulas": [{"formula": "Ba5RhAu2", "space_group": "Pbam", "share_of_atoms": 0.444, "formation_energy_eV_per_atom": -0.512, "structure_is_by_analogy": true}, {"formula": "BaAu", "space_group": "Pnma", "share_of_atoms": 0.222, "formation_energy_eV_per_atom": -0.789, "structure_is_from": "the Materials Project"}, {"formula": "BaO", "space_group": "Fm-3m", "share_of_atoms": 0.222, "formation_energy_eV_per_atom": -2.759, "structure_is_from": "the Materials Project"}, {"formula": "BaRh", "space_group": "R-3m", "share_of_atoms": 0.111, "formation_energy_eV_per_atom": -0.223, "structure_is_from": "Alexandria"}], "energy_above_that_mixture_meV_per_atom": 36}, "structure": {"cell": {"a": 4.517, "b": 19.558, "c": 13.894}, "sites": [["Ba", "4a", 0, 0.0051, 0], ["Ba", "4a", 0, 0.1546, 0.2457], ["Ba", "4a", 0, 0.1792, 0.6158], ["Ba", "4a", 0, 0.2104, 0.9121], ["Ba", "4a", 0, 0.4612, 0.2359], ["Rh", "4a", 0, 0.2991, 0.2674], ["Au", "4a", 0, 0.3722, 0.5613], ["Au", "4a", 0, 0.3899, 0.9163], ["O", "4a", 0, 0.05, 0.6527]], "relaxed_in": "r²SCAN", "before_relaxation": {"source": "a calculated one from the Alexandria database", "space_group": "Cmc2_1", "cell": {"a": 4.549, "b": 19.927, "c": 14.189}, "sites": [["Ba", "4a", 0, 0.0047, 0], ["Ba", "4a", 0, 0.1533, 0.2414], ["Ba", "4a", 0, 0.1788, 0.616], ["Ba", "4a", 0, 0.2114, 0.9117], ["Ba", "4a", 0, 0.4596, 0.2381], ["Rh", "4a", 0, 0.3012, 0.2661], ["Au", "4a", 0, 0.3721, 0.5579], ["Au", "4a", 0, 0.3903, 0.9116], ["O", "4a", 0, 0.0505, 0.6523]]}}, "notes_on_the_results": {"notes": ["DFT reaches this structure both by itself and after a learned potential has taken the relaxation's first steps. No distortion of lower symmetry was looked for, except any that an order of spins or orbitals brings, so the crystal may be unstable against one.", "No lower state came from starting with parallel spins."]}, "run_times": {"relaxation_and_ground_state": ["The learned potential PET-MAD, first guess at the structure, which DFT may not use (18 atoms): 14 s on 4 vCPUs (Intel Xeon).", "r²SCAN single point, 3 runs (18 atoms): from 55 s (81 k-points, light settings) to 6.0 min (20 k-points, spin-polarised) on 4 vCPUs (Intel Xeon), summing to 10 min.", "r²SCAN single point, 3 runs (18 atoms): from 22 s (81 k-points, spin-polarised, light settings) to 40 s (180 k-points) on 16 vCPUs, summing to 1.7 min.", "r²SCAN relaxation, 2 runs (18 atoms): 26 s (24 k-points, 5 steps) and 49 s (80 k-points, 7 steps) on 16 vCPUs.", "r²SCAN single point with band energies (18 atoms, 80 k-points, bands at 99 k-points): 52 s on 16 vCPUs (AMD EPYC).", "r²SCAN single point with density of states (18 atoms, 60 k-points, 480-point k-mesh for the density of states): 41 s on 16 vCPUs (AMD EPYC).", "r²SCAN+SOC single point with density of states (18 atoms, 60 k-points, 480-point k-mesh for the density of states): 1.9 min on 16 vCPUs (AMD EPYC).", "Together these used 2.4 vCPU-hours."]}}